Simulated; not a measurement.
{"formula": "Ca3SnO", "space_group": "Pm-3m", "property": "point defect", "of": {"defect": "Li on Ca's site"}, "method": {"name": "HSE06 supercell at one k-point, with the atoms held where r²SCAN left them after a search in PBEsol, and corrected for its size", "program": "VASP 6.6.1, with our DFT code for the band gap and the permittivities, and pydefect 0.10.1 for the correction", "known_error": "Only two deep acceptors' levels were checked, which were 0.06 and 0.13 eV deeper than measured."}, "notes": ["Charges from +1 to −1 were calculated, in a supercell of 50 atoms whose images lie 10.8 Å apart. There, at one mean-value k-point, away from Γ, VASP relaxed eight defect structures with PBEsol, and then, with r²SCAN, the best at each charge that the defect held. A relaxation stops, often at its first step in the second functional, once it is predicted to gain under 4 meV more in the first or 8 meV in the second, and that gain is counted. One that runs out of steps may have up to 50 meV left. The size correction (after Kumagai and Oba) uses a static permittivity of 26, from our DFT code's perturbation theory with r²SCAN. That functional gives this crystal a direct gap of only 0.14 eV, so the permittivity is a rough one, from a coarse k-mesh that avoids the points of high symmetry.", "Only the nearest neighbours are listed, so longer bonds may be left out.", "A shallow level's depth isn't the hybrid's own, since the model takes its mass and permittivity from the study in r²SCAN.", "The values leave out spin–orbit coupling.", "The remaining notes are on the crystal's structure and ground state.", "With spin–orbit coupling a gap in r²SCAN is usually too narrow, so it needn't be nearer the real one than the gap without."], "caution": "Some of these results are doubtful; see the notes after them.", "values": {"host_band_gap_eV": 0.37, "stable_charges": [0, -1], "transition_levels": [{"charges": "0/-1", "above_valence_band_eV": 0.0, "below_conduction_band_eV": 0.37, "kind": "shallow acceptor"}]}, "structure": {"cell": {"a": 4.817}, "sites": [["Ca", "3c", 0, 0.5, 0.5], ["Sn", "1a", 0, 0, 0], ["O", "1b", 0.5, 0.5, 0.5]], "relaxed_in": "r²SCAN", "starting_structure": "a measured one from the Crystallography Open Database"}, "ground_state": {"method": "r²SCAN", "program": "our DFT code", "energy_above_hull_meV_per_atom": 0, "magnetic_order": "none"}, "notes_on_the_results": {"notes": ["VASP then ran HSE06 on two of the defect's structures and on the perfect cell, with the atoms held. Those are the states that were stable in r²SCAN or might become so, and the hybrid hasn't tested any other charge. The valence-band top is the perfect cell's highest level, moved by r²SCAN's step from its k-point to the true top, and the gap of 0.4 eV is HSE06's by our DFT code.", "As the Fermi level rises through the gap, the defect's charge goes from 0 to −1. (0/−1) is shallow: no deeper state of its hole was found, and a hydrogen-like model with a calculated band mass of 0.19 free-electron masses binds it by under 0.01 eV. No positive state was found to be stable in the gap.", "Counting from the valence-band top, the study from r²SCAN's energies, in the same gap, has (0/−1) shallow, under 0.01 eV from the valence-band top by a hydrogen-like model.", "At a charge of −1, it has 2 O at 2.41 to 2.49 Å and 4 Sn at 3.43 Å, where Ca had 2 O at 2.41 Å and 4 Sn at 3.41 Å.", "In HSE06 some of the charge is in a band at a charge of 0, so that state is left out.", "These further numbers aren't settled. A state at a charge of 0 isn't counted, since some of the charge is in a band. If it is counted, then by HSE06's own states, at 0 and −1, (0/−1) lies 0.41 eV inside the valence band. The energy of so spread a hole depends on the cell. At its one k-point, the perfect crystal's highest filled level lies 0.65 eV below the valence-band top, and the hole gains up to 0.12 eV by exchange with itself.", "The remaining notes are on the crystal's structure and ground state.", "In r²SCAN, a gap as narrow as this crystal's is often half the real one, or less."]}, "run_times": {"this_property": ["Our DFT code, HSE06 single point (5 atoms, 128 k-points): 9 s on 16 vCPUs (AMD EPYC).", "Our DFT code, HSE06 single point with band energies, 4 runs (5 atoms, 128 k-points, bands at 2 k-points): 16 to 19 s each on 16 vCPUs (AMD EPYC), summing to 69 s.", "Our DFT code, r²SCAN single point with band energies (5 atoms, 256 k-points, bands at 4 k-points): 5 s on 4 vCPUs (AMD EPYC).", "Our DFT code, r²SCAN DFPT permittivity and Born charges with their ground state (5 atoms, 5×5×5 k-mesh): 31 s on 4 vCPUs (AMD EPYC).", "Our DFT code, r²SCAN DFPT Γ-point phonons with their ground state (5 atoms, 5×5×5 k-mesh): 1.7 min on 4 vCPUs (AMD EPYC).", "pydefect, finite-size charge corrections, 8 runs: 1 to 2 s each on 4 vCPUs, summing to 15 s.", "Its runs, timed or not, include those on the perfect crystal, and the semilocal search for the defect's structures."]}}